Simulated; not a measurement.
{"formula": "Sr3In4Ge2", "space_group": "C2/m", "property": "electric field gradients and quadrupole couplings", "method": {"name": "r²SCAN", "program": "dft", "known_error": "In our tests on 74 crystals, 83 quadrupole couplings of various elements lay typically 10% from the measured ones, and within 25% four times in five, though small ones can be far off."}, "notes": ["The gradients are for atoms at rest. Vzz is the tensor's principal value of largest size. A coupling is the size of eQVzz/h, for the isotope's tabulated quadrupole moment Q (Stone, IAEA, INDC(NDS)-0833, 2021). A site's number counts its element's sites in the structure's order.", "Spin–orbit coupling is left out, which can move the gradients at and beside In. In our tests it moved some heavy elements' by next to nothing, and Bi's in Bi₂Se₃ by over half."], "caution": "Some of these results are doubtful; see the notes after them.", "values": {"sites": {"Sr1": {"Vzz_1e21_V_per_m2": -2.44, "asymmetry": 0.21, "isotope": "87Sr", "quadrupole_coupling_size_MHz": 18.0, "highest_NQR_line_MHz": 2.98}, "Sr2": {"Vzz_1e21_V_per_m2": 2.28, "asymmetry": 0.54, "isotope": "87Sr", "quadrupole_coupling_size_MHz": 16.8, "highest_NQR_line_MHz": 2.74}, "In1": {"Vzz_1e21_V_per_m2": -2.63, "asymmetry": 0.23, "Vzz_axis": "at 61° to its shortest bond (to Ge)", "isotope": "115In", "quadrupole_coupling_size_MHz": 49.2, "highest_NQR_line_MHz": 8.16}, "In2": {"Vzz_1e21_V_per_m2": -10.1, "asymmetry": 0.86, "Vzz_axis": "along b", "isotope": "115In", "quadrupole_coupling_size_MHz": 188, "highest_NQR_line_MHz": 29.3}, "Ge": {"Vzz_1e21_V_per_m2": -11.7, "asymmetry": 0.32, "isotope": "73Ge", "quadrupole_coupling_size_MHz": 55.3, "highest_NQR_line_MHz": 9.14}}}, "structure": {"cell": {"a": 12.226, "b": 4.642, "c": 9.458, "beta": 106.85}, "sites": [["Sr", "2a", 0, 0, 0], ["Sr", "4i", 0.3126, 0, 0.3617], ["In", "4i", 0.007, 0, 0.3431], ["In", "4i", 0.2475, 0, 0.9106], ["Ge", "4i", 0.3826, 0, 0.7167]], "relaxed_in": "r²SCAN", "starting_structure": "a calculated one from the Alexandria database"}, "ground_state": {"method": "r²SCAN", "program": "dft", "energy_above_hull_meV_per_atom": 37, "magnetic_order": "none"}, "notes_on_the_results": {"notes": ["By Löwdin's projections, In1's p orbital along the axis of Vzz holds 0.71 electrons, and the two across it 0.66 each on average; In2's p orbital along the axis of Vzz holds 0.78 electrons, and the two across it 0.67 each on average. These counts move charge from anions to cations, so they compare only between sites with like neighbours, and to about 0.03 electron. In our tests an imbalance of under 0.2 electron followed the gradient poorly.", "At Sr1, Sr2 and Ge, a coarser mesh of k-points may change the gradient by up to a quarter, or by 0.04 × 10²¹ V/m² where it is small.", "Where the asymmetry is near 1, Vzz's sign and axis say little."]}, "run_times": {"this_property": ["r²SCAN single point with electric field gradients, 2 runs (9 atoms): 18 s (768 k-points) and 40 s (1,600 k-points) on 16 vCPUs (AMD EPYC).", "r²SCAN single point (9 atoms, 432 k-points): 18 s on 16 vCPUs (AMD EPYC).", "Together these used 20 vCPU-minutes."]}}